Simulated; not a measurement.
{"formula": "AuSn2", "space_group": "Pbca", "property": "dilute substitutional solute", "of": {"solute": "Al"}, "method": {"name": "r²SCAN supercell, relaxed in a fixed cell and corrected for its strain", "program": "dft", "known_error": "In pure non-magnetic metals, plain r²SCAN missed 22 measured heats of solution by 0.13 eV on average and up to 0.5, 32 changes of volume by 0.6 Å³ and up to 3.8, with transition metals' the worst, and 18 bindings with a vacancy by 0.07 eV and up to 0.2, and all three heats at saturation were 0.3 to 0.7 eV too high; no compound was checked."}, "notes": ["One atom of Al took the place of one of Sn or Au in a supercell of 48 atoms that repeats every 9.9 Å, and the atoms were relaxed in the fixed cell. Each of three unlike sites was calculated.", "An element's sites are numbered in the order in which the structure lists them.", "The values leave out spin–orbit coupling.", "The remaining notes are on the crystal's structure and ground state.", "r²SCAN puts grey tin, the reference for Sn, about 0.1 eV per atom too far below white tin, the metal (against the real difference in Mehl et al., arXiv:2010.07168). So a metal's formation energy can be about 0.1 eV too high for each Sn atom, as our fit to measured intermetallics also finds, with a wide scatter. That changes its energy above the hull only where elemental Sn is a competing phase."], "structure": {"cell": {"a": 6.95, "b": 7.069, "c": 12.042}, "sites": [["Au", "8c", 0.0105, 0.1179, 0.1188], ["Sn", "8c", 0.1283, 0.0179, 0.6732], ["Sn", "8c", 0.1452, 0.259, 0.412]], "relaxed_in": "r²SCAN", "starting_structure": "a measured one from the Crystallography Open Database"}, "values": {"replaces": "Sn", "site": ["Sn", "8c", 0.1452, 0.259, 0.412], "heat_of_solution_from_its_element_eV": 0.0, "chemical_potential_of_the_replaced_atom_for_that_heat_from_its_element_eV": 0.0, "heat_of_solution_at_saturation_eV": 0.58, "change_of_volume_Å3_per_solute_atom": -7.5}, "ground_state": {"method": "r²SCAN", "program": "dft", "energy_above_hull_meV_per_atom": 8, "magnetic_order": "none"}, "notes_on_the_results": {"notes": ["Its heat of solution on Sn2 is 0.00 eV, counted from fcc Al (space group Fm-3m). That is for the growth of the host that favours the solute most, with a chemical potential, counted from the element at 0 K, of 0.00 eV for Sn, in equilibrium with elemental Sn. The heat would be 0.07 eV on Sn1 and 0.63 eV on Au, in the growth that favours each. At saturation the heat on Sn2 is 0.58 eV, with chemical potentials, counted from the elements at 0 K, of −0.58 eV for Al and 0.00 eV for Sn, in equilibrium with elemental Sn, solid Au₂Sn₃ from our own calculations and solid AuAl₂ from the Materials Project. That heat depends on how stable solid Au₂Sn₃ really is, for which only a predicted structure was used. The higher the heat at saturation, the less dissolves.", "With the Al on Sn2, relaxing moves the nearest atoms: 3 Au by 0.12 Å inwards on average; 2 Sn by up to 0.24 Å inwards. The Al ends 0.16 Å off the site, and as nearest neighbours has 3 Au at 2.58 to 2.62 Å and 2 Sn at 2.83 to 3.26 Å. By the cell's stress and the host's bulk modulus, each atom of Al would shrink the crystal by 7.5 Å³, or 31% of a mean atom's volume. This state has no moments, and no run started with one on the solute.", "On Sn1 the Al would change the volume by −6.8 Å³, and has 3 Au at 2.58 to 2.69 Å and 2 Sn at 2.81 to 3.21 Å. On Au it would change the volume by +1.6 Å³, and has 6 Sn at 2.80 to 3.04 Å and 1 Au at 2.90 Å.", "No site between the atoms was calculated. Each cell was relaxed again after the Al had been pushed 0.3 Å off its place, so that no symmetry could hold it. That gained no more than 0.02 eV. A lower form may still have been missed. Zero-point motion and the entropy of vibrations are left out."]}, "run_times": {"this_property": ["Choice of a supercell: 2 s on 16 vCPUs (AMD EPYC).", "r²SCAN single point, 9 runs: from 42 s (24 atoms, 288 k-points) to 6.6 min (48 atoms, 144 k-points) on 16 vCPUs, summing to 34 min.", "r²SCAN relaxation in a fixed cell, 9 runs (48 atoms, 16 k-points): from 52 s to 1.9 min (both of those: 5 steps) on 16 vCPUs, summing to 11 min.", "Together these used 12 vCPU-hours.", "Its runs, timed or not, include those on the perfect crystal, but not any shared ones behind its elements' energies and its competing phases."]}}